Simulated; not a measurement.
{"formula": "CaScAlSiO6", "space_group": "C2", "property": "Pockels effect", "method": {"name": "r²SCAN perturbation theory for χ⁽²⁾, the Raman tensors, the Born charges and the vibrations at Γ, in a clamped cell at 0 K and at low optical frequency", "program": "The DFT code, with our own scripts for combining those by Veithen, Gonze and Ghosez's formula", "known_error": "In our tests on ten bulk crystals with gaps over 1.5 eV in r²SCAN, a main entry was typically 16% from the measured one and 0.6 to 1.3 times it, but three or four times off against films of AlN and GaN, and other entries were rougher."}, "notes": ["r is in Voigt's notation, with x along a, y along b and z normal to both. Symmetry gives the entries that aren't listed, and all change sign in the inverted crystal.", "Each largest value is over all polarisations of the light and directions of the field. The field's sense, which isn't given, is the one that makes r positive, and its parts' signs follow that.", "A field E changes the refractive index n by −n³rE/2.", "The electrons' and the ions' parts are given for the six largest entries only.", "The remaining notes are on the crystal's structure and ground state.", "The gap in r²SCAN is typically 20 to 30% too narrow, by our tests."], "structure": {"cell": {"a": 9.913, "b": 8.987, "c": 5.466, "beta": 106.07}, "sites": [["Ca", "2a", 0, 0, 0], ["Ca", "2b", 0, 0.3779, 0.5], ["Sc", "2a", 0, 0.5903, 0], ["Sc", "2b", 0, 0.7828, 0.5], ["Al", "4c", 0.2109, 0.094, 0.5172], ["Si", "4c", 0.2071, 0.2777, 0.0146], ["O", "4c", 0.1062, 0.5935, 0.3822], ["O", "4c", 0.121, 0.7755, 0.8963], ["O", "4c", 0.1291, 0.9283, 0.4081], ["O", "4c", 0.1386, 0.4386, 0.9254], ["O", "4c", 0.146, 0.1709, 0.7626], ["O", "4c", 0.1475, 0.2117, 0.2439]], "relaxed_in": "r²SCAN", "starting_structure": "a calculated one from the Alexandria database"}, "values": {"largest_r_pm_per_V": 0.74, "largest_n3r_pm_per_V": 4.21, "largest_n3r_over_the_permittivity_along_the_field_pm_per_V": 0.45, "of_the_largest_r": {"light_polarised": "at θ = 43° from z and φ = 72° from x", "field": "at θ = 41° from z and φ = 81° from x", "electrons_part_pm_per_V": 0.23, "ions_part_pm_per_V": 0.5, "clamped_permittivity_along_the_field": 9.48}, "r_pm_per_V": {"r32": 0.55, "r43": 0.53, "r22": 0.35, "r63": 0.19, "r52": 0.12, "r61": 0.06, "r41": 0.06, "r12": 0.0}, "electrons_parts_pm_per_V": {"r32": 0.17, "r43": 0.17, "r22": 0.09, "r63": 0.06, "r52": 0.06, "r61": -0.02}, "ions_parts_pm_per_V": {"r32": 0.38, "r43": 0.36, "r22": 0.26, "r63": 0.13, "r52": 0.06, "r61": 0.08}, "refractive_indices_for_light_polarised": {"at θ = 77° from z and φ = 180° from x": 1.771, "along b": 1.782, "at θ = 13° from z and φ = 0° from x": 1.792}}, "ground_state": {"method": "r²SCAN", "program": "dft", "energy_above_hull_meV_per_atom": 12, "magnetic_order": "none"}, "notes_on_the_results": {"notes": ["The electrons' response keeps r²SCAN's own gap, which is about 5.4 eV on its k-mesh, though a mesh can miss the band edges. The cell is clamped, as above its acoustic resonances, so the part that a piezoelectric strain adds is left out.", "The product n³r is largest for about the same light and field as r.", "The ratio of n³r to the clamped permittivity along the field is largest for about the same light and field as r."]}, "run_times": {"this_property": ["r²SCAN DFPT Raman tensors and χ⁽²⁾ with their ground state (20 atoms, 3×3×3 k-mesh, 36-point k-mesh for the density and further k-points of its own for the field's response): 46 s on 16 vCPUs (AMD EPYC).", "r²SCAN DFPT Γ-point phonons, permittivity and Born charges with their ground state (20 atoms, 45 k-points, further k-points of its own for the field's response): 43 s on 16 vCPUs (AMD EPYC).", "Together these used 24 vCPU-minutes."]}}